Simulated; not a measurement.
{"formula": "Sc8C3OS4", "space_group": "R-3m", "property": "electric field gradients and quadrupole couplings", "method": {"name": "r²SCAN", "program": "dft", "known_error": "In our tests on 74 crystals, 83 quadrupole couplings of various elements lay typically 10% from the measured ones, and within 25% four times in five, though small ones can be far off."}, "notes": ["The gradients are for atoms at rest. Vzz is the tensor's principal value of largest size. A coupling is the size of eQVzz/h, for the isotope's tabulated quadrupole moment Q (Stone, IAEA, INDC(NDS)-0833, 2021). A site's number counts its element's sites in the structure's order."], "caution": "Some of these results are doubtful; see the notes after them.", "structure": {"cell": {"a": 6.864, "c": 17.555}, "sites": [["Sc", "6c", 0, 0, 0.237], ["Sc", "18h", 0.1629, 0.8371, 0.0972], ["C", "9d", 0.5, 0, 0.5], ["O", "3b", 0, 0, 0.5], ["S", "3a", 0, 0, 0], ["S", "9e", 0.5, 0, 0]], "relaxed_in": "r²SCAN", "starting_structure": "a calculated one from the Alexandria database"}, "values": {"sites": {"Sc1": {"Vzz_1e21_V_per_m2": 0.33, "asymmetry": 0.0, "Vzz_axis": "along c", "isotope": "45Sc", "quadrupole_coupling_size_MHz": 1.74, "highest_NQR_line_MHz": 0.373}, "Sc2": {"Vzz_1e21_V_per_m2": 3.87, "asymmetry": 0.22, "Vzz_axis": "along its bonds to O and S", "isotope": "45Sc", "quadrupole_coupling_size_MHz": 20.6, "highest_NQR_line_MHz": 4.39}, "C": {"Vzz_1e21_V_per_m2": -0.2, "asymmetry": 0.64}, "O": {"Vzz_1e21_V_per_m2": -0.41, "asymmetry": 0.0, "isotope": "17O", "quadrupole_coupling_size_MHz": 0.252, "highest_NQR_line_MHz": 0.076}, "S1": {"Vzz_1e21_V_per_m2": 1.68, "asymmetry": 0.0, "isotope": "33S", "quadrupole_coupling_size_MHz": 2.81, "highest_NQR_line_MHz": 1.41}, "S2": {"Vzz_1e21_V_per_m2": 2.31, "asymmetry": 0.38, "isotope": "33S", "quadrupole_coupling_size_MHz": 3.88, "highest_NQR_line_MHz": 1.99}}}, "ground_state": {"method": "r²SCAN", "program": "dft", "energy_above_hull_meV_per_atom": 19, "magnetic_order": "none"}, "notes_on_the_results": {"notes": ["At Sc1, a coarser mesh of k-points changes the gradient by 7%.", "At C, O, S1 and S2, a coarser mesh of k-points may change the gradient by up to a quarter, or by 0.04 × 10²¹ V/m² where it is small."]}, "run_times": {"this_property": ["r²SCAN single point with electric field gradients (16 atoms, 1,024 k-points): 11 s on 16 vCPUs (AMD EPYC).", "r²SCAN single point with electric field gradients (16 atoms, 7×7×7 k-mesh): 19 s on 4 vCPUs (AMD EPYC).", "Together these used 4.2 vCPU-minutes."]}}